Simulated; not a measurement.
{"formula": "Ba8PtSi2O14", "space_group": "C2/m", "property": "band gap under pressure", "method": {"name": "r²SCAN, from cells of slightly less and more volume with the shape and atoms relaxed, at 0 K", "program": "dft", "known_error": "In our tests of r²SCAN on nine mostly stiff crystals without moments, the gap's dE/d ln V was on average 1.0 eV from the measured one and its dE/dP 7 meV per GPa, though a soft crystal's error per GPa can be many times that."}, "notes": ["The slopes leave out spin–orbit coupling, which can change them.", "The remaining notes are on the crystal's structure and ground state.", "In our tests on compounds of Rh, Ir, Pd, Pt or Au with oxygen or a halogen, the gap in r²SCAN was typically 30 to 50% narrower than HSE06's, which may itself be too wide."], "structure": {"cell": {"a": 20.067, "b": 5.995, "c": 7.517, "beta": 111.21}, "sites": [["Ba", "4i", 0.0942, 0, 0.4643], ["Ba", "4i", 0.1685, 0, 0.991], ["Ba", "4i", 0.3166, 0, 0.7008], ["Ba", "4i", 0.4775, 0, 0.1988], ["Pt", "2a", 0, 0, 0], ["Si", "4i", 0.3301, 0, 0.2913], ["O", "4i", 0.036, 0, 0.7694], ["O", "4i", 0.3296, 0, 0.0738], ["O", "4i", 0.4108, 0, 0.4535], ["O", "8j", 0.0782, 0.2284, 0.1362], ["O", "8j", 0.2114, 0.2764, 0.6779]], "relaxed_in": "r²SCAN", "starting_structure": "a guess, made by putting other elements into another crystal's structure, and relaxing or resizing it with learned potentials"}, "values": {"gap_slope_with_pressure_meV_per_GPa": 13.3, "gap_slope_with_log_volume_eV": -1.07, "least_direct_gap_slope_with_log_volume_eV": -1.19, "hydrostatic_bulk_modulus_GPa": 80.8}, "ground_state": {"method": "r²SCAN", "program": "dft", "energy_above_hull_meV_per_atom": 0, "band_gap_eV": 2.67, "band_gap_with_spin_orbit_eV": 2.58, "magnetic_order": "none"}, "notes_on_the_results": {"notes": ["With 2% less and more volume (steps of 0.02 in ln V), and the shape and atoms relaxed, the pressure changes by +1.70 and −1.53 GPa, which is a bulk modulus of 80.8 GPa. Each 1% of volume changes a by 0.23%, b by 0.42% and c by 0.40%, and the angles too.", "The r²SCAN gap changes by +23 meV when squeezed and by −20 meV when stretched, so dE/d ln V is −1.07 eV and dE/dP is 13.3 meV per GPa.", "The least direct gap changes by +25 meV when squeezed and by −22 meV when stretched, so its dE/d ln V is −1.19 eV and its dE/dP is 14.7 meV per GPa.", "The remaining notes are on the crystal's structure and ground state.", "The crystal's relaxation began in space group C2 with 25 atoms in the primitive cell, and ended within 0.03 Å of the higher symmetry of space group C2/m."]}, "run_times": {"this_property": ["r²SCAN relaxation in a fixed cell, 7 runs (25 atoms, 100 k-points): from 23 s (1 step) to 54 s (6 steps) on 16 vCPUs (AMD EPYC), summing to 4.9 min.", "r²SCAN single point with band energies, 3 runs (25 atoms, 24 k-points, bands at 34 k-points): 18 to 23 s each on 16 vCPUs (AMD EPYC), summing to 60 s.", "Together these used 94 vCPU-minutes."]}}